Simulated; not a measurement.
{"formula": "NbRhPdPt", "space_group": "I-4m2", "property": "electric field gradients and quadrupole couplings", "method": {"name": "r²SCAN", "program": "our DFT code", "known_error": "These runs use's own PAW data, which differ from the ground state's."}, "notes": ["The gradients are for atoms at rest. Vzz is the tensor's principal value of largest size. A coupling is the size of eQVzz/h, for the isotope's tabulated quadrupole moment Q (Stone, IAEA, INDC(NDS)-0833, 2021).", "Spin–orbit coupling is left out, which can move the gradients at and beside Pt. In our tests it moved some heavy elements' by next to nothing, and Bi's in Bi₂Se₃ by over half.", "We haven't compared a gradient at Pt with measurement, so the known error doesn't cover it."], "caution": "Some of these results are doubtful; see the notes after them.", "structure": {"cell": {"a": 3.945, "c": 7.788}, "sites": [["Nb", "2a", 0, 0, 0], ["Rh", "2c", 0, 0.5, 0.25], ["Pd", "2b", 0, 0, 0.5], ["Pt", "2d", 0, 0.5, 0.75]], "relaxed_in": "r²SCAN", "starting_structure": "a calculated one from the Alexandria database"}, "values": {"sites": {"Nb": {"Vzz_1e21_V_per_m2": -4.58, "asymmetry": 0.0, "isotope": "93Nb", "quadrupole_coupling_size_MHz": 35.4, "highest_NQR_line_MHz": 5.91}, "Rh": {"Vzz_1e21_V_per_m2": 2.05, "asymmetry": 0.0}, "Pd": {"Vzz_1e21_V_per_m2": -10.3, "asymmetry": 0.0, "isotope": "105Pd", "quadrupole_coupling_size_MHz": 164, "highest_NQR_line_MHz": 49.2}, "Pt": {"Vzz_1e21_V_per_m2": 6.13, "asymmetry": 0.0, "Vzz_axis": "along c"}}}, "ground_state": {"method": "r²SCAN", "program": "our DFT code", "energy_above_hull_meV_per_atom": 32, "magnetic_order": "none"}, "notes_on_the_results": {"notes": ["By Löwdin's projections in our DFT code, Pt's d orbitals hold 8.87 electrons, and dxy + dx²−y² − (dxz + dyz)/2 − dz² is −0.01, with z along the axis of Vzz. These counts move charge from anions to cations, so they compare only between sites with like neighbours, and to about 0.03 electron. A positive imbalance makes Vzz more positive, but uneven p orbitals, which aren't counted, often outweigh it.", "The gradient at Pd and Pt is what is left of large parts that cancel. In our repeats of gradients over 0.3 × 10²¹ V/m² that passed our other checks, our DFT code's and VASP's sizes differed by over a quarter at 3 of 36 sites of Pd.", "At Nb, Rh and Pd, a coarser mesh of k-points may change the gradient by up to a quarter, or by 0.04 × 10²¹ V/m² where it is small."]}, "run_times": {"this_property": ["Our DFT code, r²SCAN single point with electric field gradients (4 atoms, 16,000 k-points): 69 s on 4 vCPUs (Intel Xeon).", "Our DFT code, r²SCAN single point with electric field gradients on a coarser k-mesh as a check (4 atoms, 6,615 k-points): 54 s on 4 vCPUs (Intel Xeon).", "Our DFT code, r²SCAN single point (4 atoms, 3,456 k-points): 32 s on 4 vCPUs (AMD EPYC).", "Together these used 10 vCPU-minutes."]}}